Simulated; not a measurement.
{"formula": "CaB4S7", "space_group": "Pmn2_1", "property": "point defect", "of": {"defect": "La on Ca's site"}, "method": {"name": "r²SCAN supercell at one k-point, searched from several starting structures in PBEsol, corrected for its size, and set against HSE06's band edges", "program": "VASP 6.6.1, with our DFT code for the band edges and the permittivity, and pydefect 0.10.1 for the correction"}, "notes": ["Charges from +1 to −1 were calculated, in a supercell of 96 atoms whose images lie 10.9 Å apart. There, at one mean-value k-point, away from Γ, VASP relaxed eleven defect structures with PBEsol, and then, with r²SCAN, the best at each charge that the defect held. A relaxation stops, often at its first step in the second functional, once it is predicted to gain under 4 meV more in the first or 8 meV in the second, and that gain is counted. One that runs out of steps may have up to 50 meV left. The size correction (after Kumagai and Oba) uses a static permittivity of 11.1 to 17.9 by axis.", "This La has its usual valence at a charge of +1, so at −1 the last electrons may be trapped on the host's atoms beside it. Only the nearest neighbours are listed, so longer bonds may be left out. HSE06 often makes so wide a gap too narrow, by a few tenths of an eV or, in the widest, by over 2 eV, so levels may lie further from one edge or both than is given, and one just inside the true gap may be missed. The edges' error also passes into the formation energies of charged states, and of those with a shallow or localised carrier.", "The remaining notes are on the crystal's structure and ground state.", "The gap in r²SCAN is typically 20 to 30% too narrow, by our tests."], "caution": "Some of these results are doubtful; see the notes after them.", "values": {"host_band_gap_eV": 3.77, "stable_charges": [1, -1], "further_charges_may_be_stable": true, "transition_levels": [{"charges": "+1/-1", "above_valence_band_eV": 2.75, "below_conduction_band_eV": 1.03}], "formation_energy_with_fermi_level_at_valence_band_top_eV": {"+1": -1.53, "-1": 3.96}, "formation_energy_with_fermi_level_in_mid_gap_eV": 0.36, "growth_for_these_energies": {"favours_the_defect": "most", "chemical_potentials_from_elements_at_0_K_eV": {"La": -5.66, "Ca": -4.34}, "in_equilibrium_with": ["the phases into which the crystal would decompose, in its place", "solid B₂S₃ from our own calculations", "solid CaS from the Materials Project", "solid BS from our own calculations", "solid LaBS₃ (structure by analogy)"]}}, "structure": {"cell": {"a": 13.165, "b": 5.469, "c": 5.27}, "sites": [["Ca", "2a", 0, 0.1569, 0], ["B", "4b", 0.1228, 0.6694, 0.3721], ["B", "4b", 0.2475, 0.1744, 0.389], ["S", "2a", 0, 0.8238, 0.4878], ["S", "4b", 0.1232, 0.3328, 0.4668], ["S", "4b", 0.1255, 0.7124, 1.0106], ["S", "4b", 0.2402, 0.8385, 0.5111]], "relaxed_in": "r²SCAN", "starting_structure": "a calculated one from the Alexandria database"}, "ground_state": {"method": "r²SCAN", "program": "our DFT code", "energy_above_hull_meV_per_atom": 43, "magnetic_order": "none"}, "notes_on_the_results": {"notes": ["Aligned by the mean electrostatic potential, HSE06's valence-band top lies 0.44 eV below r²SCAN's, and its conduction-band bottom 0.23 eV above r²SCAN's, whose gap is 3.11 eV with the supercell's settings. Unless it is said below, a deep level stays put while those edges move, so its depth changes by that edge's shift.", "The level (+1/−1) takes more than one electron at once, but there the charge 0 lies 0.08 eV higher with its electron self-trapped (and its self-interaction taken out), so near that a negative U isn't shown.", "At a charge of +1, it has 12 S at 3.03 to 3.42 Å, where Ca had 12 S at 2.94 to 3.46 Å. At a charge of −1, it has 2 B at 2.85 Å and 12 S at 3.00 to 3.43 Å, where Ca had 12 S at 2.94 to 3.46 Å, and 2 B atoms have moved 0.9 Å towards the defect's site.", "These energies put the crystal 43 meV per atom above its competing phases of other formulas, so it is taken as level with them, which narrows the chemical potentials' range or fixes them.", "The following capture's numbers are only for information, and aren't settled, since one of its two states is never stable. At a charge of 0 the defect can capture a hole from the valence-band top, which frees 2.83 eV. The atoms then move, by 2.0 amu^½ Å in mass-weighted distance, and give 0.28 eV to phonons, so the emission peaks at 2.55 eV. Of that relaxation, 0.13 eV is the correction for the cell's size, mostly for the ions' polarisation beyond it. The motion and its forces are only those within the cell. By the forces that set off that motion, the phonons' mean energy is 42 meV, and so the Huang–Rhys factor is 6.6. That makes the band 0.26 eV wide at half its height in the cold, and 0.31 eV at 300 K. The two states' parabolas cross 5.8 eV up, which is the classical barrier to capture without light. Any error in HSE06's gap passes into these energies. This capture is at the level (+1/0), 2.83 eV above the valence-band top and 0.94 eV below the conduction-band bottom. That isn't among the levels above, since the state at a charge of 0 misses being stable by 0.08 eV where it comes nearest. In that state the electron traps itself. 99% of its orbital is on one La. The La's 12 bonds to S, of 3.03 to 3.42 Å, change by between −0.08 and +0.17 Å.", "Where La has a partly filled d or f shell, its levels are less sure, since r²SCAN misplaces such a shell. At a charge of −1 the extra electrons spread widely from each of the search's usual starting structures that settled in PBEsol, whose conduction band lies too low. So four distorted starting structures were relaxed again at a k-point where that band lies 0.31 eV higher. The lowest structure that kept those electrons localised was relaxed in r²SCAN at the usual k-point, and kept them there too.", "With the Fermi level at the valence-band top, the formation energy is 1.30 eV at a charge of 0. By these runs that charge is never stable.", "With the Fermi level less than 1.53 eV above the valence-band top its energy is below zero, so it would form until it had pushed the Fermi level back."], "on_the_method": {"known_error": "Twenty donors' levels were 0.15 eV from measured ones on average, but the seven deeper than 0.1 eV were 0.4 off and the worst 1.4; formation energies were 0.5 eV off for Schottky and Frenkel pairs, nearly all in halides, and a like calculation of neutral oxygen vacancies was 0.8 eV off."}}, "run_times": {"this_property": ["Our DFT code, r²SCAN single point (24 atoms, 36 k-points): 22 s on 4 vCPUs (Intel Xeon).", "Our DFT code, HSE06 single point with band energies (24 atoms, 18 k-points, bands at 6 k-points): 99 s on 16 vCPUs (AMD EPYC).", "Our DFT code, r²SCAN single point with band energies (24 atoms, 64 k-points, bands at 4 k-points): 52 s on 4 vCPUs (Intel Xeon).", "Our DFT code, r²SCAN DFPT Γ-point phonons, permittivity and Born charges with their ground state (24 atoms, 36 k-points, further k-points of its own for the field's response): 71 s on 16 vCPUs (AMD EPYC).", "Our DFT code, r²SCAN DFPT Γ-point phonons with their ground state (24 atoms, 100 k-points): 90 s on 16 vCPUs (AMD EPYC).", "pydefect, finite-size charge corrections, 17 runs: 2 to 7 s each on 4 vCPUs (AMD EPYC), summing to 65 s.", "Its runs, timed or not, include those on the perfect crystal, and any on an element, but not those behind its hull of competing phases."]}}